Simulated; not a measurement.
{"formula": "Mn2Sb", "space_group": "P4/nmm", "property": "relaxed structure and ground state", "method": {"name": "vdW-DF3-opt2", "program": "VASP 6.6.1", "in_general": "The crystal is relaxed with density functional theory in VASP, a plane-wave PAW code, using vdW-DF3-opt2, a nonlocal van der Waals functional, with spin. DFT starts from a learned potential's guess (PET-MAD or PET-OMat) where that lies near the starting structure, and from the starting structure too where the guess goes far. A few collinear magnetic orders are tried wherever a moment survives, and the relaxation keeps the starting symmetry unless such an order lowers it. All this is at 0 K, for perfectly ordered crystals, without zero-point energy, spin–orbit coupling or a Hubbard U. VASP gives the energies, forces and stresses, and our own optimiser moves the atoms and the cell, with the stress corrected for the finite cutoff.", "caveats": ["This functional's exchange is a GGA's, which makes a magnetic insulator's gap far too narrow, or closes it. In our test rev-vdW-DF2 gave NiCl₂ 1.0 eV, where HSE06 gave 4.2."]}, "notes": ["This functional's exchange is a GGA's, which makes a magnetic insulator's gap far too narrow, or closes it. In our test rev-vdW-DF2 gave NiCl₂ 1.0 eV, where HSE06 gave 4.2."], "values": {"volume_Å3_per_atom": 15.91, "density_g_per_cm3": 8.06, "formation_energy_eV_per_atom": 0.064, "band_gap_eV": 0.0, "magnetic_order": "ferrimagnetic", "net_spin_moment_μB_per_formula_unit": 1.47, "largest_atomic_spin_moment_μB": 3.14}, "structure": {"origin_choice": 2, "cell": {"a": 3.888, "c": 6.314}, "sites": [["Mn", "2a", 0.75, 0.25, 0], ["Mn", "2c", 0.25, 0.25, 0.2686], ["Sb", "2c", 0.25, 0.25, 0.702]], "relaxed_in": "vdW-DF3-opt2", "starting_structure": "a measured one from the Crystallography Open Database", "before_relaxation": {"space_group": "P4/nmm", "origin_choice": 2, "cell": {"a": 4.078, "c": 6.557}, "sites": [["Mn", "2a", 0.75, 0.25, 0], ["Mn", "2c", 0.25, 0.25, 0.2897], ["Sb", "2c", 0.25, 0.25, 0.7207]]}}, "measured": ["Measured at an unlisted temperature: a = 4.078 Å and c = 6.557 Å (Zeitschrift für Kristallographie 171, 23, 1985; COD 9008320). The relaxed volume is 12.5% smaller. In the measured cell, the relaxed fractional coordinates put every atom within 0.14 Å of its measured place."], "notes_on_the_results": {"notes": ["Relaxed Mn₂Sb: space group P4/nmm, 6 atoms in the primitive cell, 15.91 Å³ per atom, 8.06 g/cm³", "Neighbours: Mn1 has 8 Mn (4 at 2.58 and 4 at 2.75 Å) and 4 Sb at 2.71 Å [cuboctahedron]. Mn2 has 4 Mn at 2.58 Å and 5 Sb (1 at 2.74 and 4 at 2.76 Å). Sb has 9 Mn (4 at 2.71, 1 at 2.74 and 4 at 2.76 Å). The shortest Sb–Sb distance is 3.75 Å.", "Formation energy: 0.064 eV per atom, from antiferromagnetic fcc Mn (space group Fm-3m, not its usual form) and rhombohedral Sb (space group R-3m).", "Magnetism: ferrimagnetic, with a net moment of 1.47 μB per formula unit (μ₀M = 0.359 T). Spins are opposed in all of the Mn1–Mn2 pairs at 2.58 Å and in none of the Mn1–Mn1 pairs at 2.75 Å. The moments within atomic spheres, whose radii are about 0.4 of each atom's shortest bond and so grow with it, are Mn1 −1.79, Mn2 3.14 μB.", "This is the lowest state found from 19 collinear starts. On the structure relaxed from parallel spins, rougher runs with fewer k-points give the states these energies in meV per Mn, by the share of pairs that are opposed: this order (all of Mn1–Mn2 at 2.66 Å, none of Mn2–Mn2 at 3.87 Å and all of Mn1–Mn2 at 4.93 Å), −111; all of Mn1–Mn2 at 2.66 Å, all of Mn2–Mn2 at 3.87 Å and none of Mn1–Mn2 at 4.93 Å, −79; 3/4 of Mn1–Mn2 at 2.66 Å, half of Mn2–Mn2 at 3.87 Å and 1/4 of Mn1–Mn2 at 4.93 Å, −29; parallel, 0. With each relaxed and with the full k-points, this state lies 123 meV per Mn below parallel spins. The list leaves out further states, from −28 up.", "Band gap (vdW-DF3-opt2): none, so it is a metal. The density of states at the Fermi level, averaged over about 0.1 eV, is 0.83 per eV per atom. Its spin polarisation is 20%, in favour of the majority spin."]}, "run_times": {"this_calculation": ["VASP, vdW-DF3-opt2 single point, 23 runs (spin-polarised): from 38 s (6 atoms, 216 k-points, light settings) to 20 min (6 atoms, 256 k-points, light settings) on 16 vCPUs, summing to 78 min.", "The learned potential PET-OMat, finite-difference Hessian to precondition DFT's relaxation, 5 runs (6 atoms): 6 to 10 s each on 4 vCPUs (AMD EPYC), summing to 42 s.", "VASP, vdW-DF3-opt2 relaxation, 5 runs (6 atoms, spin-polarised): from 4.3 min (192 k-points, 4 steps) to 22 min (192 k-points, 8 steps) on 16 vCPUs, summing to 53 min.", "VASP, vdW-DF3-opt2 single point with band energies (6 atoms, 490 k-points, bands at 144 k-points, spin-polarised): 4.4 min on 16 vCPUs (AMD EPYC).", "Together these used 36 vCPU-hours."]}}